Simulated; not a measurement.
{"formula": "RbNbO3", "space_group": "P4mm", "property": "electric field gradients and quadrupole couplings", "method": {"name": "r²SCAN", "program": "dft", "known_error": "In our tests on 74 crystals, 83 quadrupole couplings of various elements lay typically 10% from the measured ones, and within 25% four times in five, though small ones can be far off."}, "notes": ["The gradients are for atoms at rest. Vzz is the tensor's principal value of largest size. A coupling is the size of eQVzz/h, for the isotope's tabulated quadrupole moment Q (Stone, IAEA, INDC(NDS)-0833, 2021). A site's number counts its element's sites in the structure's order.", "The remaining notes are on the crystal's structure and ground state.", "The measured crystal that matches it was made under high pressure, and may be only metastable at normal pressure.", "A real form can lie above another if it is made at high pressure or temperature. DFT can also misrank two forms, as r²SCAN puts rutile above anatase, and hcp Co above bcc.", "The gap in r²SCAN is typically 20 to 30% too narrow, by our tests."], "caution": "Some of these results are doubtful; see the notes after them.", "structure": {"cell": {"a": 3.837, "c": 5.506}, "sites": [["Rb", "1a", 0, 0, 0], ["Nb", "1b", 0.5, 0.5, 0.5083], ["O", "1b", 0.5, 0.5, 0.1854], ["O", "2c", 0.5, 0, 0.5974]], "relaxed_in": "r²SCAN", "starting_structure": "a measured one from the Crystallography Open Database"}, "values": {"sites": {"Rb": {"Vzz_1e21_V_per_m2": -0.74, "asymmetry": 0.0, "isotope": "87Rb", "quadrupole_coupling_size_MHz": 2.37, "highest_NQR_line_MHz": 1.19}, "Nb": {"Vzz_1e21_V_per_m2": 14.2, "asymmetry": 0.0, "Vzz_axis": "along c (towards a neighbouring O)", "isotope": "93Nb", "quadrupole_coupling_size_MHz": 110, "highest_NQR_line_MHz": 18.3}, "O1": {"Vzz_1e21_V_per_m2": 0.3, "asymmetry": 0.0, "isotope": "17O", "quadrupole_coupling_size_MHz": 0.189, "highest_NQR_line_MHz": 0.057}, "O2": {"Vzz_1e21_V_per_m2": 3.7, "asymmetry": 0.82, "isotope": "17O", "quadrupole_coupling_size_MHz": 2.29, "highest_NQR_line_MHz": 0.625}}}, "ground_state": {"method": "r²SCAN", "program": "dft", "energy_above_hull_meV_per_atom": 19, "magnetic_order": "none"}, "notes_on_the_results": {"notes": ["By Löwdin's projections, Nb's d orbitals hold 3.12 electrons, and dxy + dx²−y² − (dxz + dyz)/2 − dz² is −0.11, with z along the axis of Vzz. These counts move charge from anions to cations, so they compare only between sites with like neighbours, and to about 0.03 electron. A positive imbalance makes Vzz more positive, but uneven p orbitals, which aren't counted, often outweigh it.", "Where the asymmetry is near 1, Vzz's sign and axis say little.", "The remaining notes are on the crystal's structure and ground state.", "The crystal's relaxation moved far from the starting structure.", "Its volume ends 17% larger and its cell's c ends 28% longer than in the measured structure from which it began, which is beyond the usual error.", "The crystal lies 19 meV per atom above another structure of this formula, a measured one (COD 1530739) in space group P-1."]}, "run_times": {"this_property": ["r²SCAN single point with electric field gradients (5 atoms, 490 k-points): 7 s on 4 vCPUs (AMD EPYC).", "r²SCAN single point (5 atoms, 490 k-points): 6 s on 4 vCPUs (AMD EPYC).", "Together these used 52 vCPU-seconds."]}}